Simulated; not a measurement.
{"film": "amorphous Ga₂O₃", "defect": "one H in an oxygen vacancy", "method": "Plane-wave PAW DFT in VASP 6.6.1, with the potentials In_d, Ga_d_GW, Zn, O and H, at 450 eV, in a periodic amorphous cell of about 72 metal atoms, made self-consistent at the one k-point (¼, ¼, ¼). Each run begins with a rough one in PBEsol, which in a charged cell gives a BRMIX warning, as it starts from neutral atoms. Every run is a single point at a structure that r²SCAN relaxed in our DFT code, in a cell that a learned potential had quenched. A defect's structure is a minimum from a search about one site. It needn't be the lowest there, nor its charge the stable one. The cell has one defect for about 100 O, and a uniform background cancels any charge. Its O are matched to the perfect film's by the least movement, which also names any vacant site, and a distance from the defect is from the nearest of that site and its H. r²SCAN and LAK are meta-GGAs, and HSE06 is a screened hybrid. A shift is a core electron's binding energy, as XPS sees it, less its element's mean in the perfect cell. An initial-state shift has no hole, and is that of the depth of r²SCAN's 1s level, for the metals too. A shift with the hole comes from the cost in total energy of taking an electron from one atom's O 1s, In 3d, Ga 2p or Zn 2p shell and out of the cell, while the valence electrons relax, without spin, and the atoms and the other core electrons are held. That cost less the 1s level's depth is set against its mean over eight O, or two atoms of that metal, drawn at random from the perfect cell, and the difference is added to the initial-state shift. A defect's cell is aligned with the perfect one on the levels of the half of the atoms that lie furthest from the defect. The atoms described are any hydroxyl's O, the nearest metal to any H on metal and, where electrons are trapped, the nearby metal or pair of metals whose spheres gain most s electrons in r²SCAN. Beside an H, those must also match the metals that hold the electrons in our DFT code. If that leaves no O or no metal, the most changed one is added, which is that within 4 Å whose 1s level the defect moves most, up or down. In, Ga and Zn count as bonded to O within 2.65, 2.35 and 2.5 Å, and to H within 2.45, 2.2 and 2.25, and H to O within 1.3.", "film's_making": "The film is modelled by 8 cubic, periodic and stoichiometric cells of 180 atoms, with no surface and no hydrogen of their own. A learned potential cooled each from a melt, at 10 K/ps from 1,900 to 700 K, at no pressure. r²SCAN relaxed the cells to zero pressure, though a cube keeps a shear stress of about 1 GPa, and aged them: it put a vacancy (neutral, and +2) or a proton at each O, or a hydride beside each metal atom, relaxed, undid that and relaxed again, and kept any form that was over 0.04 eV lower with no O–O or metal–metal bond. A wider search can still find lower ones. A sputtered or ALD film isn't made so, and its structure may differ.", "known_errors": "An initial-state shift can have the wrong sign beside a defect: in our first 450 or so defects, r²SCAN's hole added 0.4 to 1.0 eV at a hydroxyl, and took 0.3 to 1.0 eV from a metal with trapped electrons, 0.2 ± 0.1 from a hydride's metal and 0.1 ± 0.2 from an O beside a vacancy. Beside a charged defect that was alone, with no free carriers, the shifts would be roughly 0.2 eV higher for each positive charge and lower for each negative one, which can be 100% of them, and that isn't added. The few drawn atoms leave the zero of the shifts with a hole unsure by about 0.04 eV, or 8% of a shift of 0.5 eV. In five defects' cells, a cutoff of 600 eV or four k-points moved r²SCAN's shifts by at most 0.01 eV, or 2% of their mean size. Between gases, such shifts were within about 5% of those of PySCF with all electrons, though each metal had only two or three gases. No larger cell was tried, and no second code has repeated a film.", "lab_check": "Against hydroxyls' measured O 1s shifts in eight crystalline hydroxides and oxyhydroxides, r²SCAN's were 14% (0.16 eV) off on average, mostly too small, which passes our bar of 25%. LAK's and HSE06's were 12% off. In amorphous InGaZnO₄, ZnGa₂O₄ and ZnAl₂O₄, seven separations of O 1s from a metal's line, less the same in that metal's own oxide, were 92% (0.23 eV) off in r²SCAN, which misses that bar, though the sources themselves scatter by 0.1 to 0.3 eV. The shifts of metal–metal bonds in GaSe and InSe had the right sign and were 33% too small, but are too few for a test. No shift at a vacancy or a hydride was checked.", "series": "XPS shifts: single H atoms in oxygen vacancies in amorphous Ga₂O₃", "cell": {"name": "cell 2, site 114", "atoms_with_no_defect": "Ga72 O108", "side_Å": 12.88, "film's_density_g/cm³": 5.26}, "charge": "−1", "hydrogen_is": "H on metal", "metals_about_the_vacant_site_in_the_perfect_film": "Ga4", "atoms_within_4_Å_of_the_defect_or_described_below,_by_their_numbers_in_this_cell,_xyz_in_Å": "the vacant site: -1.00 2.09 -0.78; H 179: 0.00 0.00 0.00; Ga 15: 0.05 1.63 -0.42; Ga 63: -2.29 1.59 -1.23; Ga 34: 1.05 -1.58 -0.02; O 112: 1.22 -0.92 -1.75; Ga 69: -1.97 -0.51 1.22; O 76: -0.65 0.14 2.36; O 122: 2.11 -0.64 1.17; Ga 30: 1.19 0.67 2.27; O 120: 0.69 2.23 1.27; O 170: 1.60 2.39 -1.32; O 164: -2.53 1.94 -3.03; O 141: -0.42 -2.70 0.00; O 128: -3.75 2.41 -0.27; O 136: -2.81 -0.13 -0.38; Ga 41: -0.27 3.78 1.89; O 174: 0.58 4.84 0.41; Ga 56: 0.09 -1.49 -3.08; Ga 28: 1.68 4.23 -0.93; O 108: -1.80 2.85 2.48; O 156: 0.05 2.54 -4.04; O 98: -1.24 -0.31 -3.34; O 116: -2.13 -2.22 1.91; Ga 57: -0.33 4.25 -3.68; O 158: -2.08 4.53 -3.34; Ga 37: -1.23 1.20 -4.37; O 165: 2.70 -2.59 -0.46; O 134: 0.83 5.05 -2.38; Ga 31: -0.62 -3.36 1.80; O 110: 1.20 -3.02 2.18; O 125: -3.16 0.45 2.29; Ga 29: -4.31 1.46 1.27", "about_this_form": ["Its H is bonded as at charge +1, and metals nearby trap the two further electrons. Except in Ga-rich films with no In, such forms nearly always lie over their site's form at +1 in HSE06, even with the Fermi level at the conduction edge."], "atoms": [{"line": "O 1s of atom 125", "is": "the most changed O within 4 Å", "neighbours_(and_how_many_O_each_metal_has)": "Ga at 1.83 Å (4 O), Ga at 1.86 Å (4 O), Ga at 1.96 Å (6 O)", "from_the_defect_Å": 3.93, "in_the_perfect_film": "Ga at 1.85 Å (4 O), Ga at 1.89 Å (4 O), Ga at 1.92 Å (5 O)", "moved_from_there_Å": 0.45, "initial-state_shift_in_r²SCAN_eV": -0.63, "of_which_the_change_from_the_perfect_film_eV": -0.69, "shift_with_the_hole_eV": {"r²SCAN": -0.55, "LAK": -0.57, "HSE06": -0.57}}, {"line": "Ga 2p of atom 15", "is": "a metal with a share of the trapped electrons", "neighbours": "O at 1.90 and 1.95 Å; H at 1.68 Å; nearest metal Ga at 2.47 Å", "from_the_defect_Å": 1.2, "in_the_perfect_film": "O at 1.78, 1.95, 1.97, 2.00 and 2.06 Å; nearest metal Ga at 2.86 Å", "moved_from_there_Å": 0.6, "s_electrons_gained_in_r²SCAN": 0.17, "initial-state_shift_in_r²SCAN_eV": 0.54, "of_which_the_change_from_the_perfect_film_eV": 0.63, "shift_with_the_hole_eV": {"r²SCAN": -0.02, "LAK": -0.04, "HSE06": -0.02}}, {"line": "Ga 2p of atom 63", "is": "a metal with a share of the trapped electrons", "neighbours": "O at 1.85, 1.93 and 1.99 Å; nearest metal Ga at 2.47 Å", "from_the_defect_Å": 1.46, "in_the_perfect_film": "O at 1.78, 1.83, 1.90 and 1.95 Å; nearest metal Ga at 3.11 Å", "moved_from_there_Å": 0.33, "s_electrons_gained_in_r²SCAN": 0.08, "initial-state_shift_in_r²SCAN_eV": 0.29, "of_which_the_change_from_the_perfect_film_eV": 0.56, "shift_with_the_hole_eV": {"r²SCAN": -0.12, "LAK": -0.14, "HSE06": -0.13}}], "other_atoms_within_4_Å": {"columns": "the atom (and its neighbours), its distance from the defect in Å, its initial-state shift in r²SCAN, and the change in that from the perfect film, in eV", "rows": ["Ga 34 (4 O and 1 H, was 6 O) 1.90 0.31 0.28", "O 112 (Ga3) 2.32 0.14 -0.17", "Ga 69 (4 O) 2.38 -0.01 -0.04", "O 76 (Ga3, was Ga4) 2.45 -0.52 -0.58", "O 122 (Ga3) 2.50 0.19 0.19", "Ga 30 (5 O) 2.65 -0.03 -0.09", "O 120 (Ga3) 2.66 0.00 0.16", "O 170 (Ga3) 2.67 0.74 0.22", "O 164 (Ga3) 2.73 -0.44 0.02", "O 141 (Ga3) 2.74 0.38 0.39", "O 128 (Ga3) 2.82 0.42 0.11", "O 136 (Ga3) 2.84 0.29 -0.12", "Ga 41 (5 O) 3.24 0.11 -0.04", "O 174 (Ga3) 3.39 0.26 -0.04", "Ga 56 (4 O) 3.43 0.06 -0.12", "Ga 28 (4 O) 3.43 0.35 0.09", "O 108 (Ga3) 3.45 -0.37 0.00", "O 156 (Ga3) 3.45 -0.12 -0.39", "O 98 (Ga3) 3.51 0.06 -0.20", "O 116 (Ga3) 3.62 0.17 -0.13", "Ga 57 (4 O) 3.67 -0.22 -0.04", "O 158 (Ga3) 3.70 -0.42 0.04", "Ga 37 (5 O) 3.71 -0.50 -0.30", "O 165 (Ga4, was Ga3) 3.77 0.63 0.11", "O 134 (Ga3) 3.82 0.50 -0.02", "Ga 31 (5 O) 3.86 0.17 -0.07", "O 110 (Ga3, was Ga4) 3.91 0.06 -0.25", "Ga 29 (4 O) 3.96 0.10 -0.07"]}, "initial-state_shifts_in_r²SCAN_of_the_cell's_107_O": {"mean_change_from_the_perfect_film_of_the_19_within_4_Å_eV": -0.07, "greatest_eV": {"here": 0.99, "at_the_same_sites_in_the_perfect_film": 0.86}, "number_over_+0.8_eV": {"here": 1, "at_the_same_sites_in_the_perfect_film": 2}}, "rough_addition_to_the_shifts_beside_the_defect_if_it_were_alone,_with_no_background_or_free_carriers,_as_a_point_charge_in_the_film's_calculated_static_permittivity_eV": -0.24, "mean_seconds_for_one_hole_on_16_vCPUs,_with_the_last_two_starting_from_r²SCAN's_orbitals": {"the start in PBEsol": 319, "r²SCAN": 439, "LAK": 453, "HSE06": 3135}, "run_times": ["r²SCAN ground state, with core levels and field gradients, in VASP, 2 runs (180 atoms): 594 to 687 s each on 16 vCPUs (AMD EPYC, Intel Xeon).", "single points with a core hole in r²SCAN, then LAK, then HSE06, in VASP, 3 runs (180 atoms): 3,817 to 4,679 s each on 16 vCPUs (AMD EPYC).", "LAK ground state, with core levels and field gradients, in VASP (180 atoms): 787 s on 16 vCPUs (Intel Xeon).", "HSE06 ground state, with core levels and field gradients, in VASP (180 atoms): 3,182 s on 16 vCPUs (AMD EPYC)."]}